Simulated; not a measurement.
{"formula": "ErSi2", "space_group": "Cmcm", "property": "electric field gradients and quadrupole couplings", "method": {"name": "r²SCAN", "program": "our DFT code", "known_error": "In our tests on 74 crystals, 83 quadrupole couplings of various elements lay typically 10% from the measured ones, and within 25% four times in five, though small ones can be far off."}, "notes": ["The gradients are for atoms at rest. Vzz is the tensor's principal value of largest size. A site's number counts its element's sites in the structure's order.", "In our tests on five metals of lanthanides with 4f in the core, each relaxed in both codes, our DFT code's and VASP's gradients at atoms other than the lanthanide and Pt differed by up to a quarter, and small ones and their asymmetries by more.", "The remaining notes are on the crystal's structure and ground state.", "Er is calculated as trivalent, with its 4f electrons held in the core, so their moment and levels are left out. Its PAW file is pslibrary's, regenerated with an added f projector that was set by agreement with VASP."], "structure": {"cell": {"a": 3.801, "b": 16.432, "c": 3.744}, "sites": [["Er", "4c", 0, 0.1076, 0.25], ["Si", "4c", 0, 0.4577, 0.25], ["Si", "4c", 0, 0.7475, 0.25]], "relaxed_in": "r²SCAN", "starting_structure": "a calculated one from the Open Quantum Materials Database"}, "values": {"sites": {"Er": {"Vzz_1e21_V_per_m2": null}, "Si1": {"Vzz_1e21_V_per_m2": -1.69, "asymmetry": 0.74, "Vzz_axis": "along a"}, "Si2": {"Vzz_1e21_V_per_m2": -5.87, "asymmetry": 0.04, "Vzz_axis": "along b"}}}, "ground_state": {"method": "r²SCAN", "program": "our DFT code", "energy_above_hull_meV_per_atom": 111, "magnetic_order_without_4f_moments": "none"}, "notes_on_the_results": {"notes": ["In 10²¹ V/m², Vzz comes out as −3.34 (asymmetry 0.22) at Er. That isn't given as a value, since the 4f electrons are frozen as a round shell, which leaves out their own gradient.", "By Löwdin's projections, Si1's p orbital along the axis of Vzz holds 1.09 electrons, and the two across it 0.92 each on average; Si2's p orbital along the axis of Vzz holds 1.14 electrons, and the two across it 0.82 each on average. These counts move charge from anions to cations, so they compare only between sites with like neighbours, and to about 0.03 electron. In our tests such counts followed large changes of a gradient, but not always those of about 10%.", "The remaining notes are on the crystal's structure and ground state.", "Another structure of this formula, one from the Materials Project in space group I4_1/amd, lies 15 meV per atom below the crystal."]}, "run_times": {"this_property": ["Our DFT code, r²SCAN single point with electric field gradients (6 atoms, 3,456 k-points): 12 s on 16 vCPUs (AMD EPYC).", "Our DFT code, r²SCAN single point with electric field gradients (6 atoms, 1,600 k-points): 20 s on 4 vCPUs (AMD EPYC).", "Our DFT code, r²SCAN single point (6 atoms, 720 k-points): 12 s on 4 vCPUs (AMD EPYC).", "Together these used 5.3 vCPU-minutes."]}}